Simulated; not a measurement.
{"formula": "Ag2TeSe2S", "space_group": "Cmc2_1", "property": "effective masses", "method": {"name": "r²SCAN+rVV10 without spin–orbit coupling or phonons, as the bare bands' conductivity masses, averaged over each edge's carriers at 300 K", "program": "The DFT code and BoltzTraP2 26.3.1", "known_error": "In our tests against HSE06 with spin–orbit coupling, r²SCAN's mean masses were 8% off for the electrons of 12 semiconductors and 13% off for the holes of nine, which were mostly too light."}, "notes": ["A carrier's mass is the harmonic mean over directions.", "The distance to the next band is the least at one k-point, among the states within 0.1 eV of the edge.", "Spin–orbit coupling on its heavy atoms can change the masses markedly.", "Coordinates of k are in the reciprocal axes of the conventional cell.", "The remaining notes are on the crystal's structure and ground state.", "r²SCAN+rVV10 puts Cu's and Ag's filled d levels too high, so such a compound's gap is typically 0.6 to 1.1 eV too narrow, and can close."], "caution": "The crystal's structure or ground state is in some doubt; see the notes after the results.", "structure": {"cell": {"a": 11.324, "b": 8.804, "c": 6.571}, "sites": [["Ag", "8b", 0.1424, 0.1488, 0], ["Te", "4a", 0, 0.2918, 0.4685], ["Se", "8b", 0.1824, 0.1361, 0.3963], ["S", "4a", 0, 0.3232, 0.8306]], "relaxed_in": "r²SCAN+rVV10", "starting_structure": "a calculated one from the Alexandria database"}, "values": {"electron_mass_mₑ": 1.1, "electron_masses_by_direction_mₑ": {"along a": 0.55, "along c": 1.9, "along b": 2.3}, "electron_density_of_states_mass_mₑ": 2.5, "effective_density_of_conduction_states_at_300_K_per_cm3": 1e+20, "conduction_bottom_at": "near k = (1, 0.11, 0.31)", "distance_to_the_next_conduction_band_eV": 0.0, "hole_mass_mₑ": 1.8, "hole_masses_by_direction_mₑ": {"along a": 1.2, "along c": 2.0, "along b": 3.8}, "hole_density_of_states_mass_mₑ": 3.8, "effective_density_of_valence_states_at_300_K_per_cm3": 1.9e+20, "valence_top_at": "near k = (0, 0.56, 0)", "distance_to_the_next_valence_band_eV": 0.0}, "ground_state": {"method": "r²SCAN+rVV10", "program": "dft", "energy_above_hull_meV_per_atom": 63, "magnetic_order": "none"}, "notes_on_the_results": {"notes": ["The remaining notes are on the crystal's structure and ground state.", "Another structure of this formula, one from OQMD in space group Cc, lies 60 meV per atom below the crystal."]}, "run_times": {"this_property": ["r²SCAN+rVV10 single point with band energies, 6 runs (12 atoms, 36 k-points): from 11 s (bands at 39 k-points) to 68 s (bands at 320 k-points) on 16 vCPUs (AMD EPYC), summing to 4.1 min.", "r²SCAN+rVV10 single point with band energies (12 atoms, 36 k-points, bands at 2 k-points): 14 s on 4 vCPUs (AMD EPYC).", "BoltzTraP2, band interpolation and Boltzmann transport (12 atoms, 6 bands, 564 irreducible k-points): 17 s on 4 vCPUs (AMD EPYC).", "Together these used 68 vCPU-minutes."]}}